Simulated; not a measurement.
{"formula": "BaLa2Sc2O7", "space_group": "P4_2/mnm", "property": "effective masses", "method": {"name": "r²SCAN without spin–orbit coupling or phonons, as the bare bands' conductivity masses, averaged over each edge's carriers at 300 K", "program": "The DFT code and BoltzTraP2 26.3.1"}, "notes": ["A carrier's mass is the harmonic mean over directions.", "The distance to the next band is the least at one k-point, among the states within 0.1 eV of the edge.", "Coordinates of k are in the reciprocal axes of the conventional cell.", "The remaining notes are on the crystal's structure and ground state.", "The gap in r²SCAN is typically 20 to 30% too narrow, by our tests."], "caution": "Some of these results are doubtful; see the notes after them.", "values": {"electron_mass_mₑ": 0.94, "electron_masses_by_direction_mₑ": {"in the ab plane": 0.66, "along c": 6.8}, "electron_density_of_states_mass_mₑ": 1.2, "effective_density_of_conduction_states_at_300_K_per_cm3": 3.3e+19, "conduction_bottom_at": "Γ", "distance_to_the_next_conduction_band_eV": 0.0, "hole_mass_mₑ": 7.0, "hole_masses_by_direction_mₑ": {"in the ab plane": 6.0, "along c": 11}, "hole_density_of_states_mass_mₑ": 10, "effective_density_of_valence_states_at_300_K_per_cm3": 7.9e+20, "valence_top_at": "near k = (0.29, 0.29, 0)", "distance_to_the_next_valence_band_eV": 0.0}, "structure": {"cell": {"a": 5.824, "c": 20.663}, "sites": [["Ba", "4f", 0.2418, 0.2418, 0], ["La", "8j", 0.23, 0.23, 0.1836], ["Sc", "8j", 0.2443, 0.2443, 0.4007], ["O", "4e", 0, 0, 0.0942], ["O", "4e", 0, 0, 0.376], ["O", "4g", 0.2813, 0.7187, 0], ["O", "8h", 0, 0.5, 0.11], ["O", "8j", 0.305, 0.305, 0.2921]], "relaxed_in": "r²SCAN", "starting_structure": "a calculated one from the Materials Project"}, "ground_state": {"method": "r²SCAN", "program": "dft", "energy_above_hull_meV_per_atom": 0, "magnetic_order": "none"}, "notes_on_the_results": {"notes": ["With spin–orbit coupling the valence top is at Γ, so the holes' masses may differ from these."], "on_the_method": {"known_error": "We have no test on bands as narrow as its holes', whose masses depend strongly on the functional, and whose real carriers often hop as small polarons, while in our tests the electrons' masses of 12 semiconductors were 8% off HSE06's."}}, "run_times": {"this_property": ["r²SCAN single point with band energies, 6 runs (48 atoms, 16 k-points): from 36 s (bands at 16 k-points) to 6.7 min (bands at 320 k-points) on 16 vCPUs, summing to 19 min.", "r²SCAN single point with band energies (48 atoms, 16 k-points, bands at 1 k-point): 55 s on 4 vCPUs (AMD EPYC).", "BoltzTraP2, band interpolation and Boltzmann transport (48 atoms, 24 bands, 263 irreducible k-points): 8 s on 4 vCPUs (Intel Xeon).", "Together these used 5.2 vCPU-hours."]}}